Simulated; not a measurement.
{"formula": "V2CrMn", "space_group": "P4/mmm", "property": "plasma frequency and Fermi velocity", "method": {"name": "r²SCAN", "program": "The DFT code and BoltzTraP2 26.3.1", "known_error": "In our tests on 28 metals, its plasma frequencies missed the measured ones by 13% in the median and were mostly too high, most of all in the magnets Fe and FeSn, at 1.7 and 2.6 times the measured."}, "notes": ["BoltzTraP2 interpolated the bands from 354 irreducible k-points. The sums over the Fermi surface are at 300 K, without spin–orbit coupling. The plasma frequency is Drude's, unscreened. All electrons are taken to have one mean free path λ, which isn't calculated. Correlations that make electrons heavier are left out.", "These are the figures of the magnetic order that is given, and can change much with that order.", "The remaining notes are on the crystal's structure and ground state.", "r²SCAN puts the magnetic metals Cr, Fe and Co too low in energy beside many of their compounds, so one that has been made can seem unstable, most of all where that element is among its competing phases.", "r²SCAN can give a metal moments that are too large, or that the real one lacks, and can choose the wrong order."], "structure": {"cell": {"a": 2.942, "c": 5.872}, "sites": [["V", "2g", 0, 0, 0.2493], ["Cr", "1c", 0.5, 0.5, 0], ["Mn", "1d", 0.5, 0.5, 0.5]], "relaxed_in": "r²SCAN", "starting_structure": "a calculated one from the Open Quantum Materials Database"}, "values": {"plasma_frequency_eV": 5.13, "rms_fermi_velocity_1e5_m_per_s": 4.84, "resistivity_times_mean_free_path_1e-16_ohm_m2": 10.3, "lowest_plasma_frequency_eV": 5.07, "highest_plasma_frequency_eV": 5.26, "resistivity_times_mean_free_path_along_best_axis_1e-16_ohm_m2": 10.3, "resistivity_times_mean_free_path_along_worst_axis_1e-16_ohm_m2": 10.3, "spin_polarisation_of_current_percent": -39}, "ground_state": {"method": "r²SCAN", "program": "dft", "energy_above_hull_meV_per_atom": 6, "magnetic_order": "ferrimagnetic"}, "notes_on_the_results": {"notes": ["The plasma frequency is 5.07 eV in the ab plane and 5.26 along c, with a root mean square of 5.13.", "The mean plasma frequency is 2.83 eV for the majority spin and 4.28 eV for the minority spin, which add in squares. In these sums the two spins have 0.10 and 0.45 states per eV and atom, with root-mean-square velocities of 6.28 and 4.46 × 10⁵ m/s. With one relaxation time, the current's spin polarisation is 39%, in favour of the minority spin.", "The remaining notes are on the crystal's structure and ground state.", "The crystal lies 6 meV per atom above another structure of this formula, one from the Materials Project in space group Fm-3m."]}, "run_times": {"this_property": ["r²SCAN single point with band energies, 3 runs (4 atoms, 4,096 k-points, spin-polarised): from 9 s (bands at 147 k-points) to 11 s (bands at 320 k-points) on 16 vCPUs (AMD EPYC), summing to 30 s.", "BoltzTraP2, band interpolation and Boltzmann transport, 2 runs (4 atoms, 11 bands): 11 s (147 irreducible k-points) and 12 s (354 irreducible k-points) on 4 vCPUs (AMD EPYC).", "Together these used 9.5 vCPU-minutes."]}}